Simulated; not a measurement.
{"step": "Sn–O + H₂ → Sn–H + H–O", "site": "one of the stack's own Sn–O bonds", "place": "0.8 Å into the rutile SnO₂ from interface 1, rutile SnO₂(101) under amorphous SiO₂", "stack": "amorphous SiO₂ on rutile SnO₂(101)", "model": "The clean cell has 270 atoms and is 12.4 × 11.1 Å in the plane. It repeats 13 Å of rutile SnO₂ and 13 Å of amorphous SiO₂, with no vacuum. The periodic stack has 13 Å of rutile SnO₂(101), at its own lattice, and 13 Å of amorphous SiO₂, with two abrupt interfaces and no hydrogen. The glass was melted and quenched between the crystal's faces, with springs to keep the crystal whole, on the learned potential NEP89, and then annealed on the learned potential PET-MAD, while a restraint kept the layers from polarising along the normal. This one was chosen from 8 that r²SCAN relaxed, by their energies, gaps, built-in fields and odd coordinations. r²SCAN aged it by keeping whichever of 210 local disturbances lowered it, and relaxed its atoms and its period. In r²SCAN its highest filled orbital is a tail state, mostly on one O atom. It is one model of many possible local structures. In HSE06 the clean stack has filled states on O up to 0.5 eV over the crystal's valence edge, which can take a hole from a defect.", "method": "Plane-wave PAW DFT in our DFT code, with waves that fade out about a cutoff of 510 eV and end at 561, the one k-point (¼, ¼, ¼) and 0.01 eV of Gaussian smearing. A model of springs sketched routes for this step, with its possible partners and the sides from which they meet. PET-MAD and another learned potential followed those, and proposed 2 routes. The meta-GGA r²SCAN took a single point at each one's top, and relaxed the ends of each, with all atoms free in a fixed lattice. It ran a climbing-image nudged elastic band of five inner images on 1 of them. The screened hybrid HSE06 then relaxed that route's ends and band again. The values in the double range-separated hybrid HISS are single points on HSE06's structures. The values in r²SCAN+rVV10 and the GGA RPBE are single points on r²SCAN's structures. The periodic images of each stage's fitted dipole are removed by this study's own model of layered dielectrics. Every functional's start, top and end were solved with a search for lower electronic states. This is one step at one site of one model, and another mechanism can be lower. The energies have no vibrations, tunnelling or temperature.", "known_errors": "Against 10 measured activation energies of H₂'s reaction with dangling bonds and of the H's loss, with zero-point terms, HSE06 was 0.35 eV off on average (16% of their size). That missed our marks, but beat predicting no change between like cases. The others' mean misses were: HISS 0.36 eV (17%), r²SCAN 0.39 eV (18%). At the Si and Ge of a channel, its barriers counted from H₂ in the gas were on average 0.33 eV too low (21%), and its energies to free an H atom 0.48 eV too high (18%). Some of the measured barriers count from H₂ dissolved in the oxide, which could move that first error by 0.1 eV (6%) either way. Those are all in Si, SiGe, SiC or SiO₂, and no other material's, passivant's or step's energy was checked. In 162 cases drawn at random, a wider search from another seed found a top over 0.1 eV lower in r²SCAN for 11, by up to 1.05 eV (65% of its barrier). In 124 cases, VASP's r²SCAN barrier on the same structures differed by 0.01 eV on average (0.9%).", "notes": ["In HSE06 and r²SCAN the step between the relaxed ends differs from its name, as Si162–O258 also forms."], "conventions": "The reaction energy is the end's less the start's. Each is this route's own local minimum, with the reactants or the products side by side, and their lowest form can lie well under it. Atoms keep their numbers in the clean stack, but for added ones and the site's own H, which follow those, and z runs across the layers. Each near atom is given in one periodic image, so a bond may cross the cell's edge. An IAO charge is an atom's charge in our DFT code's intrinsic atomic orbitals.", "bonds_in_HSE06": {"broken": ["Sn46–O146", "Sn48–O141", "H271–H272"], "formed": ["Sn44–H271", "Sn48–H271", "O141–H272", "Si162–O258"]}, "barrier_eV": {"HSE06": 0.66, "HISS": 0.81, "r²SCAN": 0.68, "r²SCAN+rVV10": 0.7, "RPBE": 0.51}, "reverse_barrier_eV": {"HSE06": 1.64, "HISS": 1.73, "r²SCAN": 1.54, "r²SCAN+rVV10": 1.54, "RPBE": 1.57}, "reaction_energy_eV": {"HSE06": -0.98, "HISS": -0.92, "r²SCAN": -0.86, "r²SCAN+rVV10": -0.84, "RPBE": -1.06}, "eV over the neutral site alone and H₂ in the gas": {"start": {"HSE06": 2.02, "HISS": 2.03, "r²SCAN": 1.91, "r²SCAN+rVV10": 1.79, "RPBE": 2.24}, "top": {"HSE06": 2.68, "HISS": 2.84, "r²SCAN": 2.59, "r²SCAN+rVV10": 2.49, "RPBE": 2.76}, "end": {"HSE06": 1.04, "HISS": 1.11, "r²SCAN": 1.04, "r²SCAN+rVV10": 0.95, "RPBE": 1.18}}, "agreement_of_the_functionals": {"spread_of_the_barrier": "0.30 eV, or 45% of HSE06's barrier", "all_give_the_reaction_energy_one_sign": true}, "paths": {"HSE06": {"distance_along_it_angstrom": [0.0, 0.98, 1.87, 2.83, 4.12, 5.04, 6.03], "uncorrected_energy_eV": [0.0, 0.06, 0.02, 0.66, -0.32, -0.58, -0.98], "lengths_angstrom": {"Sn44–H271": [2.32, 2.34, 2.37, 2.13, 1.75, 1.74, 1.73], "Sn46–O146": [2.16, 2.24, 2.35, 2.32, 2.33, 2.4, 2.53], "Sn48–O141": [2.44, 3.14, 3.58, 3.38, 3.54, 3.78, 3.88], "Sn48–H271": [2.9, 2.65, 2.37, 2.01, 2.01, 2.02, 2.01], "O141–H272": [2.06, 2.04, 1.98, 1.2, 1.0, 0.97, 1.0], "Si162–O258": [2.79, 2.67, 2.57, 2.48, 2.45, 2.22, 1.94], "H271–H272": [0.73, 0.74, 0.75, 0.99, 2.15, 2.6, 2.97]}}, "r²SCAN": {"distance_along_it_angstrom": [0.0, 0.97, 1.92, 2.89, 4.07, 5.22, 6.19], "uncorrected_energy_eV": [0.0, 0.09, 0.06, 0.68, -0.18, -0.53, -0.86], "lengths_angstrom": {"Sn44–H271": [2.32, 2.37, 2.34, 2.12, 1.76, 1.75, 1.74], "Sn46–O146": [2.16, 2.23, 2.34, 2.31, 2.31, 2.39, 2.48], "Sn48–O141": [2.4, 3.09, 3.6, 3.39, 3.48, 3.79, 3.86], "Sn48–H271": [2.87, 2.67, 2.37, 2.01, 1.98, 2.0, 1.98], "O141–H272": [2.08, 2.05, 2.04, 1.2, 1.0, 0.97, 1.0], "Si162–O258": [2.79, 2.67, 2.57, 2.49, 2.49, 2.23, 1.94], "H271–H272": [0.73, 0.74, 0.74, 0.99, 2.1, 2.68, 2.99]}}}, "hydrogen's_vibrations_in_r²SCAN": {"moving_atoms_with_all_others_held": ["H271", "H272"], "harmonic_modes_per_cm": {"start": [414, 460, 810, 1032, 1122, 4481], "top": ["864i", 735, 945, 1314, 1716, 1963], "end": [797, 838, 976, 1157, 1930, 2866], "H₂ in the gas": [4437]}, "zero_point_energy_to_add_eV": {"barrier": {"H": -0.102, "D": -0.072}, "top_over_H₂_in_the_gas": {"H": 0.14, "D": 0.1}, "reverse_barrier": {"H": -0.117, "D": -0.083}, "reaction_energy": {"H": 0.015, "D": 0.011}}}, "rates": {"about": "Estimates as (kT/h) exp(−barrier/kT), with any zero-point term above, and with no entropy or tunnelling. They are for atoms that already lie as at that end, so the supply of a reactant isn't in them. A barrier under 0.15 eV has none, nor has a path with no top between its ends, or an end that is held or that lies over a dip. The isotope ratio is from the harmonic partition functions of the modes above. An error of 0.1 eV is a factor of 18 at 125 °C, and of 6 at 400 °C.", "forward at 125 °C": {"log10_per_second": {"HSE06": 5.9, "HISS": 4.0, "r²SCAN": 5.6, "r²SCAN+rVV10": 5.3, "RPBE": 7.8}, "spread_in_decades": 3.8, "rate_over_that_with_D_for_every_moving_H": 3.2}, "forward at 400 °C": {"log10_per_second": {"HSE06": 9.0, "HISS": 7.8, "r²SCAN": 8.8, "r²SCAN+rVV10": 8.7, "RPBE": 10.1}, "spread_in_decades": 2.3, "rate_over_that_with_D_for_every_moving_H": 2.4}, "reverse at 125 °C": {"log10_per_second": {"HSE06": -6.4, "HISS": -7.5, "r²SCAN": -5.1, "r²SCAN+rVV10": -5.1, "RPBE": -5.5}, "spread_in_decades": 2.4, "rate_over_that_with_D_for_every_moving_H": 2.9}, "reverse at 400 °C": {"log10_per_second": {"HSE06": 1.7, "HISS": 1.1, "r²SCAN": 2.5, "r²SCAN+rVV10": 2.5, "RPBE": 2.3}, "spread_in_decades": 1.4, "rate_over_that_with_D_for_every_moving_H": 2.0}}, "electrons_in_HSE06": {"gap of rutile SnO₂, eV": 2.86, "start": {"iao_charges": {"H271": -0.03, "H272": 0.07, "Sn48": 1.8, "O141": -0.89}}, "top": {"iao_charges": {"H271": -0.22, "H272": 0.25, "Sn48": 1.75, "O141": -0.82}, "localised orbitals over the valence edge of rutile SnO₂": [{"eV": 0.36, "spin": "both", "filling": 1.0, "largest_shares": {"O98": 0.23, "H271": 0.1, "O203": 0.08, "O141": 0.08}}]}, "end": {"iao_charges": {"H271": -0.25, "H272": 0.4, "Sn48": 1.76, "O141": -0.79}}}, "ends_in_HSE06": {"start": [{"atom": "H271", "bonds_angstrom": {"H272": 0.734}}, {"atom": "H272", "bonds_angstrom": {"H271": 0.734}}, {"atom": "Sn48", "bonds_angstrom": {"O133": 1.926, "O112": 1.975, "O106": 1.998, "O146": 2.062, "O125": 2.116, "O141": 2.44}}, {"atom": "O141", "bonds_angstrom": {"Si177": 1.657, "Sn44": 1.952, "Sn48": 2.44}, "bond_angles_degrees": [91.7, 119.3, 138.7]}], "end": [{"atom": "H271", "bonds_angstrom": {"Sn44": 1.73, "Sn48": 2.013}, "bond_angles_degrees": [147.9]}, {"atom": "H272", "bonds_angstrom": {"O141": 1.001}}, {"atom": "Sn48", "bonds_angstrom": {"O133": 1.928, "O112": 1.998, "H271": 2.013, "O106": 2.014, "O146": 2.024, "O125": 2.086}}, {"atom": "O141", "bonds_angstrom": {"H272": 1.001, "Si177": 1.738, "Sn44": 2.109}, "bond_angles_degrees": [111.4, 120.4, 121.7]}]}, "near_atoms_in_HSE06_angstrom": {"start": {"H272": [1.23, -0.72, -0.36], "H271": [1.4, -0.63, -1.06], "O141": [-0.53, 0.32, -0.16], "Sn44": [0.62, 1.55, -1.14], "Si177": [-1.9, 0.38, 0.78], "O220": [1.07, -0.34, 2.04], "Sn48": [-1.27, -1.74, -1.22], "O227": [2.45, 1.02, 0.03], "O146": [-2.7, -0.82, -0.06], "O133": [-0.53, -2.45, 0.41], "Si162": [2.25, 0.66, 1.65], "O260": [-1.52, -0.01, 2.29], "O125": [0.61, -2.18, -2.1], "O258": [2.53, -1.93, 0.65], "O115": [-1.02, 2.43, -1.85], "O107": [1.19, 0.72, -2.86], "O106": [-1.31, -0.63, -2.88], "Si167": [-0.16, -0.37, 3.1], "O203": [-2.55, 1.81, 0.72], "O244": [1.83, 2.07, 2.29], "Sn43": [2.29, -2.8, -1.12], "Sn37": [0.52, -1.07, -3.78], "Si163": [-0.24, -3.99, 0.66], "O119": [3.41, -1.2, -1.96], "O112": [-1.92, -3.43, -2.01], "Sn41": [4.28, 0.42, -0.96], "Sn46": [-4.66, -0.51, -0.93], "Si169": [2.65, 2.59, 3.6]}, "top, those over 0.1 Å from the start": {"H272": [0.0, 0.0, 0.0], "H271": [0.29, -0.47, -0.81], "O141": [-0.34, 1.03, 0.51], "Si177": [-1.89, 0.6, 0.99], "O220": [1.02, -0.51, 2.14], "O227": [2.38, 0.82, -0.05], "O146": [-2.45, -0.56, -0.08], "Si162": [2.19, 0.46, 1.6], "O260": [-1.59, 0.01, 2.45], "O258": [2.53, -1.78, 0.58], "Si167": [-0.21, -0.43, 3.2], "O203": [-2.73, 1.92, 0.85], "O244": [1.84, 1.91, 2.2], "Si169": [2.63, 2.49, 3.49]}, "end, those over 0.1 Å from the start": {"H272": [0.36, 1.75, 1.47], "H271": [0.1, -0.15, -0.8], "O141": [-0.31, 1.59, 0.74], "Si177": [-1.81, 0.76, 1.05], "O220": [0.91, -0.63, 2.06], "Sn48": [-1.18, -1.66, -1.2], "O227": [2.44, 0.74, -0.09], "O146": [-2.27, -0.39, -0.06], "Si162": [2.24, 0.09, 1.47], "O260": [-1.56, 0.13, 2.5], "O125": [0.71, -2.01, -2.01], "O258": [2.59, -1.64, 0.67], "O107": [1.21, 0.77, -2.96], "Si167": [-0.22, -0.49, 3.21], "O203": [-2.8, 1.97, 0.88], "O244": [1.84, 1.62, 2.12], "Sn46": [-4.63, -0.41, -0.95], "Si169": [2.6, 2.31, 3.37]}}, "run_times": ["r²SCAN relaxation in our DFT code (270 atoms): 78 s on 16 vCPUs (AMD EPYC).", "r²SCAN single point with a search for lower states in our DFT code, 4 runs (270 to 272 atoms): 179 to 625 s each on 16 vCPUs (AMD EPYC, Intel Xeon).", "sketches of the reaction's routes from a model of springs: 5 s on 2 vCPUs (AMD EPYC).", "searches for saddles and their ends with a learned potential, and not DFT (272 atoms): 50 s on one shared H100.", "r²SCAN single point in our DFT code, 2 runs (272 atoms): 55 to 72 s each on 16 vCPUs (AMD EPYC, Intel Xeon).", "r²SCAN relaxation of a reaction's end in our DFT code, 4 runs (272 atoms): 179 to 492 s each on 16 vCPUs (Intel Xeon, Intel Xeon 6975P-C).", "search of the reaction's routes with the learned potential PET-MAD (272 atoms): 1,317 s on 16 vCPUs (AMD EPYC).", "r²SCAN elastic band in our DFT code (272 atoms): 2,573 s on 16 vCPUs (Intel Xeon).", "HSE06 relaxation in our DFT code (270 atoms): 419 s on 16 vCPUs (AMD EPYC).", "HSE06 single point with a search for lower states in our DFT code (270 atoms): 41 s on one H200.", "HSE06 relaxation of a reaction's end in our DFT code, 2 runs (272 atoms): 829 to 918 s each on 16 vCPUs (Intel Xeon).", "HSE06 elastic band in our DFT code (272 atoms): 3,133 s on 32 vCPUs (AMD EPYC).", "HSE06 single point with a search for lower states in our DFT code, 3 runs (272 atoms): 43 to 47 s each on one H100.", "HISS single point with a search for lower states in our DFT code, 3 runs (272 atoms): 62 to 65 s each on one H100.", "HISS single point with a search for lower states in our DFT code (270 atoms): 66 s on one H200.", "RPBE single point with a search for lower states in our DFT code, 4 runs (270 to 272 atoms): 130 to 421 s each on 16 vCPUs (AMD EPYC, AMD EPYC 9755, Intel Xeon).", "r²SCAN+rVV10 single point with a search for lower states in our DFT code, 4 runs (270 to 272 atoms): 158 to 300 s each on 16 vCPUs (AMD EPYC, AMD EPYC 9755, Intel Xeon).", "r²SCAN displacements of hydrogen in our DFT code, 3 runs (272 atoms): 496 to 613 s each on 16 vCPUs (AMD EPYC, AMD EPYC 9755, Intel Xeon 6975P-C)."]}